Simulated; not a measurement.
{"formula": "Ti3NbGe2C2", "space_group": "P3m1", "property": "Bader charges", "method": {"name": "r²SCAN, with Bader's analysis of the density", "program": "our DFT code", "known_error": "In our tests on over 100 crystals, our DFT code's and VASP's mean charges of an element differed by 0.01 e in the median, and by about 0.3 e at most, in perchlorates, where our DFT code's match a calculation with all the electrons."}, "notes": ["Sites are numbered by element in the order of the structure's list, and are given only where an element's atoms differ by 0.05 e or more.", "A Bader charge is not an oxidation state: in a salt it's usually smaller, and in an alloy it also counts how the atoms share the space.", "Our own script averages the atoms' charges, and gives any maximum of the density on a bond between two like atoms of a non-metal or metalloid to those atoms.", "Electrons between the atoms, as in an electride, count as an atom's unless the density has a maximum there."], "structure": {"cell": {"a": 3.103, "c": 12.978}, "sites": [["Ti", "1a", 0, 0, 0], ["Ti", "1a", 0, 0, 0.3172], ["Ti", "1b", "1/3", "2/3", 0.4944], ["Nb", "1b", "1/3", "2/3", 0.8151], ["Ge", "1a", 0, 0, 0.6521], ["Ge", "1b", "1/3", "2/3", 0.1586], ["C", "1c", "2/3", "1/3", 0.4055], ["C", "1c", "2/3", "1/3", 0.9134]], "relaxed_in": "r²SCAN", "starting_structure": "a calculated one, made by putting other elements into a structure from the Materials Project or the Crystallography Open Database and relaxing it with the learned potential PET-OMat"}, "values": {"mean_charges_e": {"Ti": 1.54, "Nb": 1.32, "Ge": -0.98, "C": -1.99}, "charges_of_unlike_sites_e": {"Ge1": -0.93, "Ge2": -1.03, "C1": -2.04, "C2": -1.93}, "mean_basin_volumes_Å3": {"Ti": 9.3, "Nb": 13.1, "Ge": 21.0, "C": 12.6}}, "ground_state": {"method": "r²SCAN", "program": "our DFT code", "energy_above_hull_meV_per_atom": 19, "magnetic_order": "none"}, "run_times": {"this_property": ["Our DFT code, r²SCAN single point with Bader charges (8 atoms, 972 k-points): 29 s on 4 vCPUs (AMD EPYC)."]}}